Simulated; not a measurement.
{"formula": "RbTlAu2Se2", "space_group": "Amm2", "property": "orbital make-up of the electronic states", "method": {"name": "r²SCAN+rVV10, with Löwdin's projections of the states", "program": "our DFT code", "known_error": "In our tests on 61 crystals, our DFT code and VASP agreed within 0.05 eV on a centre and 1 point on a share nine times in ten, but another choice of orbitals often changes a share by 10 to 60% of itself, and typically moves a centre by 0.1 eV, or by 0.3 for an early metal's d and 0.7 for a metal's p."}, "notes": ["Our DFT code projects the states on free atoms' orbitals, made orthogonal by Löwdin's method, and our own script averages over energy, so counts and shares are approximate.", "A shell's centre is the mean energy of the middle 80% of its filled states, over all its element's atoms, and its marks are the means around their 10% and 90% points. Its count includes its share of the bonds, so a formally empty shell has one too.", "Energies are from the valence-band top, and states are counted down to −12 eV, or −17 for Rb 4p, Tl 6s, Tl 6p and Se 4p. A shell may have gaps between its marks, so its centre is a mean and needn't be a level. Weight in a distant band can pull a mark far out, and the centre too.", "The shares of the highest filled and the lowest empty state are means over any states that are degenerate with them. Those within 0.3 eV can differ, since a flatter band nearby can outweigh that state.", "The rest of the states lies in shells that aren't named, such as most elements' outer s, or in no orbital, as between the atoms. Most metals' empty p shells aren't projected on, so their neighbours' counts and shares take in part of that weight.", "These states are calculated without spin–orbit coupling, which would split Au 5d, Rb 4p, Se 4p and Tl 6p.", "The remaining notes are on the crystal's structure and ground state.", "The gap in r²SCAN+rVV10 is typically 20 to 30% too narrow, by our tests.", "With spin–orbit coupling a gap in r²SCAN+rVV10 is usually too narrow, so it needn't be nearer the real one than the gap without."], "structure": {"cell": {"a": 6.565, "b": 6.586, "c": 8.248}, "sites": [["Rb", "2a", 0, 0, 0], ["Tl", "2b", 0.5, 0, 0.293], ["Au", "4c", 0.2552, 0, 0.6193], ["Se", "2a", 0, 0, 0.4049], ["Se", "2b", 0.5, 0, 0.8423]], "relaxed_in": "r²SCAN+rVV10", "starting_structure": "a calculated one from the Open Quantum Materials Database"}, "values": {"filled_shells": {"Rb 4p": {"electrons_per_atom": 6.0, "centre_eV": -10.9, "lower_mark_eV": -11.0, "upper_mark_eV": -10.7}, "Tl 6s": {"electrons_per_atom": 1.9, "centre_eV": -4.91, "lower_mark_eV": -6.3, "upper_mark_eV": -1.5}, "Tl 6p": {"electrons_per_atom": 1.1, "centre_eV": null, "lower_mark_eV": null, "upper_mark_eV": -1.0}, "Au 5d": {"electrons_per_atom": 9.6, "centre_eV": -3.53, "lower_mark_eV": -5.0, "upper_mark_eV": -2.1}, "Se 4p": {"electrons_per_atom": 4.7, "centre_eV": -2.51, "lower_mark_eV": -5.6, "upper_mark_eV": -0.6}}, "shares_within_0.3_eV_of_the_valence_band_top_percent": {"Se 4p": 72, "Au 5d": 15, "Tl 6s": 6, "Tl 6p": 4, "the rest": 3}, "shares_within_0.3_eV_of_the_conduction_band_bottom_percent": {"Tl 6p": 63, "Se 4p": 8, "Au 5d": 7, "the rest": 22}, "shares_of_the_highest_filled_state_percent": {"Se 4p": 73, "Au 5d": 16, "Tl 6s": 6, "Tl 6p": 3, "the rest": 2}, "shares_of_the_lowest_empty_state_percent": {"Tl 6p": 65, "Se 4p": 5, "Au 5d": 5, "the rest": 24}}, "ground_state": {"method": "r²SCAN+rVV10", "program": "our DFT code", "energy_above_hull_meV_per_atom": 22, "magnetic_order": "none"}, "notes_on_the_results": {"notes": ["Part of Tl 6p lies far down, among the s bands, which pull its lower mark down to −11.0 eV, and can pull its centre too, which comes out at −3.39 eV, so neither is given as a value.", "The highest energy at which Rb 4p holds most of the states is −10.68 eV, and the next band begins 4.15 eV above that."]}, "run_times": {"this_property": ["Our DFT code, r²SCAN+rVV10 single point with density of states (6 atoms, 100 k-points, 1,089-point k-mesh for the density of states): 31 s on 16 vCPUs (Intel Xeon)."]}}